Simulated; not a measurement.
{"film": "amorphous In–Ga–Zn oxide (In:Ga:Zn = 2:1:1)", "defect": "one H in an oxygen vacancy", "method": "Plane-wave PAW DFT in VASP 6.6.1, with the potentials In_d, Ga_d_GW, Zn, O and H, at 450 eV, in a periodic amorphous cell of about 72 metal atoms, made self-consistent at the one k-point (¼, ¼, ¼). Each run begins with a rough one in PBEsol, which in a charged cell gives a BRMIX warning, as it starts from neutral atoms. Every run is a single point at a structure that r²SCAN relaxed in our DFT code, in a cell that a learned potential had quenched. A defect's structure is a minimum from a search about one site. It needn't be the lowest there, nor its charge the stable one. The cell has one defect for about 100 O, and a uniform background cancels any charge. Its O are matched to the perfect film's by the least movement, which also names any vacant site, and a distance from the defect is from the nearest of that site and its H. r²SCAN and LAK are meta-GGAs, and HSE06 is a screened hybrid. A shift is a core electron's binding energy, as XPS sees it, less its element's mean in the perfect cell. An initial-state shift has no hole, and is that of the depth of r²SCAN's 1s level, for the metals too. A shift with the hole comes from the cost in total energy of taking an electron from one atom's O 1s, In 3d, Ga 2p or Zn 2p shell and out of the cell, while the valence electrons relax, without spin, and the atoms and the other core electrons are held. That cost less the 1s level's depth is set against its mean over eight O, or two atoms of that metal, drawn at random from the perfect cell, and the difference is added to the initial-state shift. A defect's cell is aligned with the perfect one on the levels of the half of the atoms that lie furthest from the defect. The atoms described are any hydroxyl's O, the nearest metal to any H on metal and, where electrons are trapped, the nearby metal or pair of metals whose spheres gain most s electrons in r²SCAN. Beside an H, those must also match the metals that hold the electrons in our DFT code. If that leaves no O or no metal, the most changed one is added, which is that within 4 Å whose 1s level the defect moves most, up or down. In, Ga and Zn count as bonded to O within 2.65, 2.35 and 2.5 Å, and to H within 2.45, 2.2 and 2.25, and H to O within 1.3.", "film's_making": "The film is modelled by 8 cubic, periodic and stoichiometric cells of 171 atoms, with no surface and no hydrogen of their own. A learned potential cooled each from a melt, at 10 K/ps from 1,900 to 700 K, at no pressure. r²SCAN relaxed the cells to zero pressure, though a cube keeps a shear stress of about 1 GPa, and aged them: it put a vacancy (neutral, and +2) or a proton at each O, or a hydride beside each metal atom, relaxed, undid that and relaxed again, and kept any form that was over 0.04 eV lower with no O–O or metal–metal bond. A wider search can still find lower ones. A sputtered or ALD film isn't made so, and its structure may differ.", "known_errors": "An initial-state shift can have the wrong sign beside a defect: in our first 450 or so defects, r²SCAN's hole added 0.4 to 1.0 eV at a hydroxyl, and took 0.3 to 1.0 eV from a metal with trapped electrons, 0.2 ± 0.1 from a hydride's metal and 0.1 ± 0.2 from an O beside a vacancy. Beside a charged defect that was alone, with no free carriers, the shifts would be roughly 0.2 eV higher for each positive charge and lower for each negative one, which can be 100% of them, and that isn't added. The few drawn atoms leave the zero of the shifts with a hole unsure by about 0.04 eV, or 8% of a shift of 0.5 eV. In five defects' cells, a cutoff of 600 eV or four k-points moved r²SCAN's shifts by at most 0.01 eV, or 2% of their mean size. Between gases, such shifts were within about 5% of those of PySCF with all electrons, though each metal had only two or three gases. No larger cell was tried, and no second code has repeated a film.", "lab_check": "Against hydroxyls' measured O 1s shifts in eight crystalline hydroxides and oxyhydroxides, r²SCAN's were 14% (0.16 eV) off on average, mostly too small, which passes our bar of 25%. LAK's and HSE06's were 12% off. In amorphous InGaZnO₄, ZnGa₂O₄ and ZnAl₂O₄, seven separations of O 1s from a metal's line, less the same in that metal's own oxide, were 92% (0.23 eV) off in r²SCAN, which misses that bar, though the sources themselves scatter by 0.1 to 0.3 eV. The shifts of metal–metal bonds in GaSe and InSe had the right sign and were 33% too small, but are too few for a test. No shift at a vacancy or a hydride was checked.", "series": "XPS shifts: single H atoms in oxygen vacancies in amorphous In–Ga–Zn oxide (In:Ga:Zn = 2:1:1)", "cell": {"name": "cell 2, site 155", "atoms_with_no_defect": "In36 Ga18 Zn18 O99", "side_Å": 13.01, "film's_density_g/cm³": 6.1}, "charge": "+1", "hydrogen_is": "H on metal", "metals_about_the_vacant_site_in_the_perfect_film": "In2GaZn", "atoms_within_4_Å_of_the_defect_or_described_below,_by_their_numbers_in_this_cell,_xyz_in_Å": "the vacant site: 0.11 0.00 -0.24; H 170: 0.00 0.00 0.00; In 34: 0.14 0.54 1.88; In 15: -1.73 0.94 -0.77; Zn 62: -0.75 -2.01 -0.17; Ga 46: 1.50 -0.48 -2.29; O 120: 0.64 -2.03 -1.70; O 125: -1.20 2.11 0.96; O 130: -2.46 -0.96 -0.03; O 103: 2.55 0.70 -1.34; O 147: -1.55 -0.29 -2.46; O 143: 2.06 -0.47 1.84; O 78: -0.45 -1.55 2.33; Zn 70: 2.83 0.84 0.54; O 151: 1.64 2.24 1.39; O 127: 0.68 0.54 -3.58; O 76: 0.01 3.12 -1.69; In 8: 0.39 3.63 0.38; O 123: 3.27 -2.15 -0.45; O 136: -1.42 -3.61 0.69; Ga 41: 1.04 -2.14 3.18", "atoms": [{"line": "O 1s of atom 120", "is": "the most changed O within 4 Å", "neighbours_(and_how_many_O_each_metal_has)": "Ga at 1.87 Å (4 O), Ga at 1.99 Å (4 O), Zn at 2.06 Å (4 O), Zn at 2.12 Å (4 O)", "from_the_defect_Å": 2.55, "in_the_perfect_film": "Ga at 1.91 Å (4 O), Ga at 1.91 Å (4 O), Zn at 2.03 Å (4 O), Zn at 2.13 Å (5 O)", "moved_from_there_Å": 0.09, "initial-state_shift_in_r²SCAN_eV": 0.89, "of_which_the_change_from_the_perfect_film_eV": 0.5, "shift_with_the_hole_eV": {"r²SCAN": 0.87, "LAK": 0.84, "HSE06": 0.88}}, {"line": "In 3d of atom 34", "is": "the nearest metal to an H on metal", "neighbours": "O at 2.14, 2.17, 2.22, 2.26 and 2.31 Å; H at 1.97 Å; nearest metal Zn at 3.02 Å", "from_the_defect_Å": 1.97, "in_the_perfect_film": "O at 2.16, 2.16, 2.17, 2.23, 2.24 and 2.29 Å; nearest metal Zn at 2.99 Å", "moved_from_there_Å": 0.07, "initial-state_shift_in_r²SCAN_eV": 0.51, "of_which_the_change_from_the_perfect_film_eV": 0.23, "shift_with_the_hole_eV": {"r²SCAN": 0.26, "LAK": 0.28, "HSE06": 0.26}}], "other_atoms_within_4_Å": {"columns": "the atom (and its neighbours), its distance from the defect in Å, its initial-state shift in r²SCAN, and the change in that from the perfect film, in eV", "rows": ["In 15 (5 O and 1 H, was 6 O) 2.11 0.01 0.38", "Zn 62 (4 O and 1 H, was 5 O) 2.16 0.26 0.34", "Ga 46 (4 O) 2.52 0.63 0.30", "O 125 (In3Ga) 2.61 0.51 0.11", "O 130 (In2Zn2) 2.64 -0.46 0.19", "O 103 (InGaZn) 2.76 0.49 0.14", "O 147 (In2Ga) 2.79 -0.56 0.22", "O 143 (In2GaZn) 2.80 -0.11 0.06", "O 78 (In2Ga, was In2GaZn) 2.84 0.11 -0.03", "Zn 70 (4 O) 2.95 0.43 0.04", "O 151 (In3Zn) 3.10 0.07 -0.03", "O 127 (Ga3) 3.43 0.22 0.10", "O 76 (In3) 3.43 -0.43 0.01", "In 8 (6 O) 3.67 -0.12 -0.03", "O 123 (In2Zn) 3.82 -0.17 0.23", "O 136 (InGaZn) 3.94 -0.55 -0.02", "Ga 41 (4 O) 3.97 0.18 -0.03"]}, "initial-state_shifts_in_r²SCAN_of_the_cell's_98_O": {"mean_change_from_the_perfect_film_of_the_12_within_4_Å_eV": 0.12, "greatest_eV": {"here": 1.19, "at_the_same_sites_in_the_perfect_film": 1.22}, "number_over_+0.8_eV": {"here": 3, "at_the_same_sites_in_the_perfect_film": 1}}, "rough_addition_to_the_shifts_beside_the_defect_if_it_were_alone,_with_no_background_or_free_carriers,_as_a_point_charge_in_the_film's_calculated_static_permittivity_eV": 0.19, "mean_seconds_for_one_hole_on_16_vCPUs,_with_the_last_two_starting_from_r²SCAN's_orbitals": {"the start in PBEsol": 322, "r²SCAN": 508, "LAK": 632, "HSE06": 3206}, "run_times": ["r²SCAN ground state, with core levels and field gradients, in VASP, 2 runs (171 atoms): 487 to 663 s each on 16 vCPUs (AMD EPYC).", "single points with a core hole in r²SCAN, then LAK, then HSE06, in VASP, 2 runs (171 atoms): 4,371 to 4,970 s each on 16 vCPUs (AMD EPYC).", "LAK ground state, with core levels and field gradients, in VASP (171 atoms): 682 s on 16 vCPUs (Intel Xeon).", "HSE06 ground state, with core levels and field gradients, in VASP (171 atoms): 3,532 s on 16 vCPUs (AMD EPYC)."]}